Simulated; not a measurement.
{"formula": "GdAgGe", "space_group": "P-62m", "property": "band gap", "method": {"name": "HSE06, without phonons or spin–orbit coupling", "program": "dft", "known_error": "In our tests HSE06 closed several narrow gaps, of up to 0.3 eV, and an optical one of 0.75 eV. A zero can also be false where the real crystal has a lower symmetry."}, "notes": ["The remaining notes are on the crystal's structure and ground state.", "r²SCAN can choose the wrong magnetic order in a metal."], "caution": "The crystal's structure or ground state is in some doubt; see the notes after the results.", "values": {"band_gap_eV": 0.0}, "structure": {"cell": {"a": 7.19, "c": 4.241}, "sites": [["Gd", "3f", 0.4153, 0, 0], ["Ag", "3g", 0.7502, 0, 0.5], ["Ge", "1a", 0, 0, 0], ["Ge", "2d", "1/3", "2/3", 0.5]], "relaxed_in": "r²SCAN", "starting_structure": "a measured one from the Crystallography Open Database"}, "ground_state": {"method": "r²SCAN", "program": "dft", "energy_above_hull_meV_per_atom": 0, "band_gap_eV": 0.0, "magnetic_order": "antiferromagnetic", "kind_of_order_is_decided_in_this_method": false}, "notes_on_the_results": {"notes": ["The valence and conduction bands overlap, by at least 0.30 eV.", "The remaining notes are on the crystal's structure and ground state.", "Learned potentials relaxed some other structures of this formula and put them higher, and DFT didn't calculate them, so one may still be lower.", "The magnetic order is undecided, since the lowest states are too close to rank with confidence."]}, "run_times": {"this_property": ["HSE06 single point with band energies, 2 runs (18 atoms, 48 k-points, bands at 5 k-points, spin-polarised): 13 to 15 min each on 32 vCPUs (AMD EPYC).", "PBEsol+U single point, 2 runs (18 atoms, 6 k-points, spin-polarised): 13 to 21 s each on 4 vCPUs (AMD EPYC).", "PBEsol+U search for the lowest filling of the orbitals (18 atoms, 6 k-points, spin-polarised, light settings): 1.7 min on 4 vCPUs (AMD EPYC).", "Together these used 15 vCPU-hours."]}}